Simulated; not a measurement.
{"film": "HfSi", "face": "HfSi(210)", "precursor": "HfCpCl3", "co_reactants": ["SiH2Cl2"], "abbreviations": {"CpH": "cyclopentadiene, C5H6", "Cp": "cyclopentadienyl, C5H5"}, "about": "A calculated cycle of thermal atomic layer deposition (ALD), in growth on one face of the film itself, so it says nothing of nucleation on another material. Its values are calculated, and use a measurement only where they say so. The precursor and the process may never have been tried, and volatility wasn't calculated. * marks an adsorbed species, (g) a gas and (s) a solid. Formulas show which atoms are joined, and no multiple bonds.", "caveat": "In rev-vdW-DF2's tests of this slab with Cl, CO and an adatom, a finer k-mesh than the energies' moved an energy of adsorption by up to 0.004 eV (0.2%), a wider cell (where the site was the same) by 0.009 eV (0.5%), and more held layers by 0.07 eV (4.1%), where the percentages are of those energies' mean size.", "series": ["Thermal ALD on HfSi(210) with SiH2Cl2, in which the metal's precursor changes", "Thermal ALD on HfSi(210) from HfCpCl3, in which the co-reactant changes", "Thermal ALD from HfCpCl3 and SiH2Cl2, in which the film or its face changes"], "conditions": "HfCpCl3 at 10 Pa for 2 s, then SiH2Cl2 at 100 Pa for 10 s, each followed by 5 s in vacuum.", "method": {"slab": "The slab was cut from the crystal at rev-vdW-DF2's lattice (a = 6.878, b = 3.778, c = 5.234 Å), and is 6.0 Å thick, with its lowest 42% of atoms held and Si outermost. In rev-vdW-DF2 it had the lowest surface energy of 39 endings of 9 low-index faces that aren't polar, each in its smallest cell, at chemical potentials midway between those of the film's equilibria with its two neighbouring solids.", "dft": "Plane-wave PAW DFT in our DFT code. Each adsorbed fragment and each step was calculated alone on a slab about 11 to 14 Å wide. Learned potentials proposed poses and paths, and rev-vdW-DF2 gave the structures and the adsorbates' harmonic vibrations. r²SCAN+rVV10, optB88-vdW and RPBE are single points on those. optB88-vdW is close kin to rev-vdW-DF2, so their agreement shows little. RPBE has no dispersion, and can leave a molecule unbound on those structures, which acts as a false barrier to its landing, so its kinetics means little for bulky precursors.", "network": "The steps were listed by rule: the loss of each ligand, the scissions of small fragments, chosen transfers of H and of ligands, and the ways to volatile products. A step outside that list may be faster. A metal complex or silane that any of our cycles doses is taken only in the pose in which it lands, even where a step makes it on the face. Some have a form that is lower by 0.2 to about 2 eV, so such a step can be far too slow. A larger ligand breaks down only by the one or two routes that a rough search with the learned potential PET-MAD found easiest, and takes H in one order. That choice matters: for one Ru precursor, adding other cycles' carbon fragments cut the growth 7 to 600 times, and the precursor's own deposition thousands of times.", "rates": "Harmonic transition-state theory, on the adsorbates' own modes less a saddle's lowest, with those under 50 cm⁻¹ raised to that, and ideal gases with their full entropy. There's no tunnelling, and equivalent paths count once. Diffusion and a molecule's landing in its adsorbed state are assumed to have no barrier. An atom joins or leaves a solid, with no barrier, as a bare adatom. On a flat face a lone one usually lies well above the solid, so the last ligand may leave more easily at a real step or island. A metal atom can also do so with one of the face's O, as at a kink, and in a further run with one halogen. Either can give etching, which may or may not be real. Where DFT's layers of a compound film's own elements, or of Al or Zn, gather into islands, atoms also pass straight between those and the solids, which can speed etching as well as growth, though a step's values are a lone adatom's. Other atoms first have to leave theirs.", "simulation": "Our own mean-field rate equations, with 15 sites a nm² and nothing fitted to measurements, ran from the clean face for up to 100 cycles. Residues can go on building up for thousands, so even a growth that isn't marked as still changing may later fall, or stop. By-products never return, one with a metal, Si or B but no C or H leaves no faster than its vapour pressure in that functional allows (where it isn't also a reactant, and the calculated solids and 100 Pa of O2 can make it up; RPBE's is often many powers of ten above the others', and can give false etching), and the face keeps its structure. In a cycle, residues stay on top and block the face, and a solid that their chemical potentials favour is only noted. The precursor was also run by itself, on the steps that all its cycles on this face share, and once more with its metal's carbides, nitrides, oxides and phosphides free to grow and one atomic layer of the film within reach. Any carbon of its own can also become graphite, with no barrier, in a third such run, and in no other. In those three its own O, and its N except on a nitride, are crowded as its other fragments are. No other solid has a surface of its own, so the model can miss the growth of an oxide that ends a real window. The cycles ended sooner only where they repeated exactly, or were very slow to integrate. Any others are marked as still changing if their deposit varied by over 5% plus 0.005 atoms a nm² in the last 30, unless they swing. A swing's mean can depend on the time steps. The metal and each calculated compound of the film's two elements can grow, with no barrier to nucleation or to mixing, though a bare metal atom reaches a compound only through its pure solid, and one atomic layer of the earlier film can react in each cycle, or in the whole of a reactant's run by itself. Many windows rest on that depth. Si or B that nothing takes up stays adsorbed, so its dose limits itself by assumption. Bare foreign adatoms that are under 1e-20 a site name no solid, unless the face also holds islands of them, or bare carbon chains.", "crowding": "A fragment's binding weakens as in DFT's layers of it, or of one with the same two or more atoms other than H, and steeply beyond the densest, which a small cell can make too sharp for a large ligand. Any other, and NH3, is raised by the layer's spreading pressure times its van der Waals footprint, and if it's volatile by at most its binding. Any attraction in DFT's layers is left out, unless single atoms gather into islands. A gas with a calculated vapour pressure counts as volatile above 1e-4 Pa, a sharp switch that can itself start or stop the growth. Only this cycle's own layers lend their curves, so another cycle on this face may crowd the same fragment differently. A molecule that may lie on top of the layer takes almost no room, so one that evaporates slowly can pile up past a layer. A metal complex's saddle is raised as its reactants are, and any other by the mean of its two sides. There are no hydrogen bonds between unlike species, so NH3 and H2O are hindered too much. In 5678 of our rev-vdW-DF2 calculations of a fragment or a saddle in a layer of another, made after this rule was chosen, the mean rise was 0.52 eV, and 0.80 eV by this rule, whose mean error was 0.50 eV (77% of the rises' mean size). 40% of those layers were of O, CO, Cl or F, and 75% on pure metals. A full layer can jam, since a step's products need their whole size in it, which can give a false lack of growth. Growth can be very sensitive to those sizes: making one residue 7% smaller cut one cycle's a hundredfold, and giving fragments that differ only in H their own sizes, in place of one, moved some onsets by over 200 K, in several functionals alike. The model also assumes that H crowds only H, that bare metal atoms crowd only each other, that a co-reactant's own O, N, halogen, Si, B, Al or Zn species crowd only each other (but for O beside a halide or oxide precursor), and that all the rest crowd each other. In DFT's layers those groups do crowd each other. The assumption stands in for a real layer's defects and for reactions on top of it, so the groups' amounts can add up to more than a real face holds. One further run has a single group. Where a layer was calculated in two cells, and its lone fragment binds more strongly in the wider one than in the narrower, that gain is left out, as is any smaller repulsion."}, "checks_against_measurements": ["This model missed our pass mark against published processes (70% of each outcome right, and temperatures within 50 K, better than guessing their median and 75% in order). So did an earlier version, whose cases guided its changes. It ran at its own doses, on flat faces, and is fitted to no case, but wasn't built blind to any. Growth counted, self-limited or not, at any temperature that the paper tried, unless one foreign solid stayed favoured. The figures are rev-vdW-DF2's. Its new cases are too few for a pass. Of 6 processes that grew the metal, it grew it in 3, but all of those are just old cases with one more dose. In 6 that grew an oxide or a nitride, it grew no metal, but nothing else either. For 7 precursors, its temperatures of decomposition were a mean 219 K from the published ones (42% of the absolute temperature; +162 K with its sign), or 120 K (23%; +40 K) if their carbon can become graphite, against 85 K for guessing their median. Many of the published ones are only upper bounds, and one is disputed. On the old cases, which are no test of the changes, it grew the metal in 19 of the 24 that did (RPBE in 4, and rev-vdW-DF2 in 2 if every adsorbate crowds every other), and wrongly in 3 of the 11 that didn't. It was off by 78 K (16%; +58 K) in 18 lowest reported temperatures of growth, against 47 K for guessing, and by 267 K (50%; +255 K) in 8 of decomposition, or 126 K (24%; +37 K) with graphite, against 86 K. Temperatures outside 50 to 650 °C count as those ends, and without graphite 9 of the 15 precursors didn't decompose below 650 °C. Most of the processes that grew the metal burn the ligands of Ru, Rh or Ir, and none confirms the model's growth from a chloride, or of a silicide or an aluminide.", "The model also missed our pass mark on published processes for Co, Cu, Ni, Pt, W and four nitrides, with no silicide or aluminide among them. They were listed beforehand, but the model was then changed after runs on closely related cycles, and a few weren't calculated. In rev-vdW-DF2 it grew the metal in 13 of 15 that did (7 if every adsorbate crowds every other, and 4 in RPBE), though two of those were only a Cu precursor's own decomposition. The count stayed at 13 until more of nitrogen's steps were added, which made it 14, but that came after these results had been seen, so the gain is no test. It grew the metal in just 2 of 12 more that had been set aside as poorer tests. It grew a conducting nitride in 2 of 10 that did, and only from 450 °C. Of 28 that gave an oxide, another nitride or nothing, it wrongly grew the conductor in 11 (4 with that crowding), and nothing in 14. With O₂ or O₃ as the only co-reactant, all 12 processes of Co, Cu, Ni and W really gave oxides, but it gave the metal in 7. It was off by a mean 122 K (23% of the absolute temperature; +89 K with its sign) in 11 lowest reported temperatures of growth, most of all on the nitrides, against 79 K for guessing their median. In 11 temperatures of decomposition, many only bounds and none on Cu or Ni, it was off by 264 K (51%; +264 K), or 135 K (26%; +84 K) with graphite, against 66 K. Those figures count as 650 °C the 2 that didn't grow below that, and the 7 that didn't decompose (1 with graphite).", "Against the tabulated enthalpies of 26 whole reactions of 12 precursors (halides, carbonyls and RuO₄), for each molecule of precursor, the mean absolute error was 1.57 eV (47% of the mean size) in rev-vdW-DF2, 1.59 (47%) in r²SCAN+rVV10, 1.94 (57%) in optB88-vdW and 1.76 (52%) in RPBE. Every one was too far uphill in every method, so the methods' spread doesn't show this error. VASP repeated three of them in all but RPBE, and was a further 0.05 to 0.36 eV uphill (2% to 13% of the error). In rev-vdW-DF2, 93 differences between them of over 0.3 eV (5.1 on average) were 15% off, and 95% had the right sign. So rev-vdW-DF2 missed our pass mark (0.5 eV and 15%). For 3 that burn two precursors' ligands, the mean absolute error was 5.53 eV (8.9% of the mean size) in rev-vdW-DF2, 4.46 (7.1%) in r²SCAN+rVV10, 5.67 (9.1%) in optB88-vdW and 4.88 (7.8%) in RPBE. So rev-vdW-DF2 missed our pass mark (the same).", "Against 15 barriers of small molecules on Ru, Rh, Ir and NiAl, derived from measurements (three are those of functionals that match molecular beams, one of them RPBE), the mean absolute error was 0.41 eV (46% of the mean size) in rev-vdW-DF2, 0.50 (55%) in r²SCAN+rVV10, 0.35 (39%) in optB88-vdW and 0.16 (18%) in RPBE. On average rev-vdW-DF2 put the 7 from the gas 0.56 eV (77%) too low, the 5 splittings on the surface 0.29 eV (31%) too low and the 3 recombinations 0.28 eV (22%) too high. In rev-vdW-DF2, 29 differences between them of over 0.2 eV (0.87 on average) were 58% off, and 86% had the right sign. So rev-vdW-DF2 missed our pass mark (0.2 eV and 25%, with differences under 50% off and 85% right in sign). RPBE met it. Trends between faces are barely tested. No measured case had a halogen, a precursor or a large ligand, or was on Mo or a silicide.", "Against 9 binding energies of H, O and small molecules on Ru, Rh and Ir, derived from measurements, the mean absolute error was 0.33 eV (29% of the mean size) in rev-vdW-DF2, 0.49 (43%) in r²SCAN+rVV10, 0.33 (29%) in optB88-vdW and 0.29 (25%) in RPBE. In rev-vdW-DF2, all of them were too strong. RPBE's error is mostly that of NH₃ and two alkanes, which it binds too weakly or not at all. In rev-vdW-DF2, 7 differences between them of over 0.2 eV (0.61 on average) were 25% off, and 100% had the right sign. So rev-vdW-DF2 missed our pass mark (0.2 eV and 25%, with differences under 50% off and 85% right in sign). Trends between faces are barely tested. No measured case had a halogen, a precursor or a large ligand, or was on Mo or a compound."], "this_network": {"fragments": 77, "steps": {"with a saddle": 103, "with no saddle on their lowest proposed path": 2, "with an estimated top": 2, "dropped, since a fragment of theirs falls apart by itself": 2, "left out for want of a value": 1}, "layers": 14, "left_out": ["SiCl* + H* → HCl* + Si*"]}, "how_steps_are_given": "Each functional's list is the reaction energy and the barrier (electronic, in eV), and log10 of the rate constant per second at 200, 300 and 400 °C. All are for the bare face, and count from reactants that lie apart, so crowding changes them. A rate is the constant times each reactant's coverage, and a landing's is for one site at its dose's pressure. The bonds and the prefactor are rev-vdW-DF2's, and the prefactor goes with the electronic barrier at 300 °C. The lists of fastest steps rank only scissions, chosen transfers and desorption, and not additions or most other reverse steps, which may be faster.", "cycle": {"simulation": "rev-vdW-DF2's at 400 °C", "outcome": "no growth of HfSi, with solid SiC favoured", "route": "A closed route for one unit of film, which doesn't run at any useful rate. It's pieced together from the commonest steps in any of that simulation's cycles, with a preference for taking up a co-reactant and for ordinary by-products.", "net": {"reaction": "HfCpCl3(g) + 3 SiH2Cl2(g) → HfSi(s) + CpH(g) + 2 SiHCl3(g) + 3 HCl(g)", "electronic energy, and free energy at 200, 300 and 400 °C with each gas at 1 bar, in eV": {"rev-vdW-DF2": [3.68, 2.58, 2.36, 2.14], "r²SCAN+rVV10": [3.93, 2.84, 2.62, 2.4], "optB88-vdW": [4.1, 3.0, 2.78, 2.56], "RPBE": [3.67, 2.57, 2.35, 2.13]}, "agreement": "The functionals agree on the sign at 300 °C, where they differ by up to 0.43 eV, or 17% of its mean size."}, "doses": [{"dose": "HfCpCl3", "sum": "HfCpCl3(g) + CHCHC* + Si* → HfSi(s) + cyclo[CCHCHCHCH]* + 3 HCl(g) + 3/2 C2*", "steps": [{"step": "HfCpCl3(g) → HfCpCl3*", "rev-vdW-DF2": [-2.38, 0.0, 3.6, 3.6, 3.6], "r²SCAN+rVV10": [-2.48, 0.0, 3.6, 3.6, 3.6], "optB88-vdW": [-2.4, 0.0, 3.6, 3.6, 3.6], "RPBE": [-0.47, 0.0, 1.7, 1.1, 0.7]}, {"step": "CHCHC* → CHC* + CH*", "rev-vdW-DF2": [0.7, 1.68, -3.4, -0.3, 1.8], "r²SCAN+rVV10": [0.64, 1.76, -4.2, -1.1, 1.2], "optB88-vdW": [0.69, 1.66, -3.2, -0.2, 1.9], "RPBE": [0.67, 1.62, -2.7, 0.2, 2.2], "bonds_at_the_saddle": "C–C 2.09 Å", "log10_prefactor": 14.4}, {"step": "CHC* → C2* + H*", "rev-vdW-DF2": [0.2, 1.01, 3.7, 5.4, 6.6], "r²SCAN+rVV10": [0.22, 1.11, 2.7, 4.5, 5.9], "optB88-vdW": [0.2, 1.0, 3.8, 5.5, 6.7], "RPBE": [0.35, 1.17, 2.1, 4.0, 5.4], "bonds_at_the_saddle": "C–H 1.87 Å", "log10_prefactor": 14.3}, {"step": "CH* → C* + H*", "rev-vdW-DF2": [0.78, 1.69, -3.8, -0.9, 1.2], "r²SCAN+rVV10": [0.95, 1.84, -5.4, -2.1, 0.1], "optB88-vdW": [0.75, 1.73, -4.2, -1.2, 0.9], "RPBE": [1.01, 1.78, -4.7, -1.6, 0.6], "bonds_at_the_saddle": "C–H 1.79 Å", "log10_prefactor": 14.0}, {"step": "2 C* → C2*", "times": "1/2", "rev-vdW-DF2": [-0.84, 0.83, 4.7, 6.2, 7.3], "r²SCAN+rVV10": [-1.08, 0.84, 4.5, 6.1, 7.2], "optB88-vdW": [-0.7, 0.85, 4.5, 6.1, 7.1], "RPBE": [-1.08, 0.67, 6.4, 7.6, 8.4], "bonds_at_the_saddle": "C–C 2.42 Å", "log10_prefactor": 13.5}, {"step": "HfCpCl3* → HfCpCl2* + Cl*", "rev-vdW-DF2": [-0.31, 0.38, 8.9, 9.5, 10.0], "r²SCAN+rVV10": [-0.36, 0.45, 8.1, 8.9, 9.5], "optB88-vdW": [-0.34, 0.41, 8.5, 9.2, 9.7], "RPBE": [-0.62, 0.53, 7.2, 8.2, 8.8], "bonds_at_the_saddle": "Hf–Cl 3.20 Å", "log10_prefactor": 12.8}, {"step": "HfCpCl2* → HfCpCl* + Cl*", "rev-vdW-DF2": [0.42, 0.61, 6.3, 7.4, 8.2], "r²SCAN+rVV10": [0.49, 0.71, 5.2, 6.5, 7.4], "optB88-vdW": [0.45, 0.66, 5.8, 7.0, 7.8], "RPBE": [0.38, 0.76, 4.7, 6.0, 7.0], "bonds_at_the_saddle": "Hf–Cl 3.57 Å", "log10_prefactor": 12.7}, {"step": "HfCpCl* → Hf(Cp)* + Cl*", "rev-vdW-DF2": [0.94, 1.25, 0.0, 2.3, 4.0], "r²SCAN+rVV10": [1.08, 1.39, -1.5, 1.1, 2.9], "optB88-vdW": [0.91, 1.23, 0.3, 2.5, 4.2], "RPBE": [0.8, 1.1, 1.5, 3.6, 5.1], "bonds_at_the_saddle": "Hf–Cl 3.47 Å", "log10_prefactor": 13.3}, {"step": "Hf(Cp)* → Hf* + (Cp)*", "rev-vdW-DF2": [1.49, 2.06, -8.5, -4.7, -2.0], "r²SCAN+rVV10": [1.83, 2.36, -11.7, -7.4, -4.3], "optB88-vdW": [1.45, 1.99, -7.7, -4.1, -1.5], "RPBE": [1.68, 2.19, -9.9, -5.8, -3.0], "bonds_at_the_saddle": "Hf–C 3.37 Å", "log10_prefactor": 13.4}, {"step": "Hf* → Hf(s)", "reaction_energy_eV": {"rev-vdW-DF2": -1.46, "r²SCAN+rVV10": -1.71, "optB88-vdW": -1.49, "RPBE": -1.51}}, {"step": "Hf(s) + Si* → HfSi(s)", "reaction_energy_eV": {"rev-vdW-DF2": -1.74, "r²SCAN+rVV10": -1.95, "optB88-vdW": -1.7, "RPBE": -1.73}}, {"step": "HfCpCl3* → Hf(cyclo[CCHCHCHCH])Cl3* + H*", "rev-vdW-DF2": [0.04, 0.96, 4.8, 6.3, 7.3], "r²SCAN+rVV10": [0.12, 0.91, 5.2, 6.6, 7.6], "optB88-vdW": [0.15, 0.95, 4.8, 6.3, 7.3], "RPBE": [0.54, 0.89, 5.5, 6.8, 7.8], "bonds_at_the_saddle": "C–H 1.59 Å", "log10_prefactor": 14.7}, {"step": "Hf(cyclo[CCHCHCHCH])Cl3* → HfCl3* + cyclo[CCHCHCHCH]*", "rev-vdW-DF2": [-0.07, 0.32, 9.3, 9.9, 10.3], "r²SCAN+rVV10": [-0.15, 0.34, 9.1, 9.7, 10.2], "optB88-vdW": [-0.08, 0.28, 9.7, 10.2, 10.6], "RPBE": [-0.49, 0.08, 11.8, 12.0, 12.1], "bonds_at_the_saddle": "Hf–C 3.92 Å", "log10_prefactor": 12.7}, {"step": "HfCl3* + (Cp)* → HfCpCl3*", "note": "Its top is the highest of several saddles.", "rev-vdW-DF2": [0.05, 0.8, 4.3, 5.7, 6.7], "r²SCAN+rVV10": [0.01, 0.84, 3.8, 5.3, 6.4], "optB88-vdW": [0.06, 0.77, 4.6, 6.0, 6.9], "RPBE": [0.31, 1.13, 0.8, 2.8, 4.2], "bonds_at_the_saddle": "Hf–C 3.24 Å", "log10_prefactor": 12.7}, {"step": "Cl* + H* → HCl(g)", "times": "3", "note": "No minimum was found for HCl*, whose pieces stand for it.", "rev-vdW-DF2": [1.99, 1.99, -5.9, -2.2, 0.3], "r²SCAN+rVV10": [2.1, 2.1, -7.0, -3.1, -0.4], "optB88-vdW": [2.07, 2.07, -6.7, -2.9, -0.2], "RPBE": [1.53, 1.53, -0.9, 1.9, 3.8], "log10_prefactor": 15.3}]}, {"dose": "SiH2Cl2", "sum": "cyclo[CCHCHCHCH]* + 3 SiH2Cl2(g) + 3/2 C2* → CpH(g) + 2 SiHCl3(g) + CHCHC* + Si*", "steps": [{"step": "SiH2Cl2(g) → SiH2Cl2*", "times": "3", "rev-vdW-DF2": [-1.74, 0.0, 4.9, 4.9, 4.8], "r²SCAN+rVV10": [-1.76, 0.0, 4.9, 4.9, 4.8], "optB88-vdW": [-1.7, 0.0, 4.9, 4.9, 4.8], "RPBE": [-0.65, 0.0, 4.9, 4.9, 4.8]}, {"step": "SiH2Cl2* → SiH2Cl* + Cl*, with no saddle by assumption", "times": "3", "note": "Many starts of SiH2Cl2* fell apart as they relaxed on the learned potential PET-MAD, so the simulation lets it split and rejoin with no saddle, beside any path that has one. DFT didn't test that.", "reaction_energy_eV": {"rev-vdW-DF2": -0.52, "r²SCAN+rVV10": -0.52, "optB88-vdW": -0.59, "RPBE": -0.63}}, {"step": "SiH2Cl* → SiHCl* + H*", "times": "3", "rev-vdW-DF2": [0.04, 0.31, 10.2, 10.8, 11.1], "r²SCAN+rVV10": [0.04, 0.3, 10.4, 10.9, 11.2], "optB88-vdW": [0.07, 0.37, 9.6, 10.2, 10.7], "RPBE": [0.07, 0.32, 10.2, 10.7, 11.1], "bonds_at_the_saddle": "Si–H 2.02 Å", "log10_prefactor": 13.5}, {"step": "SiHCl* → SiCl* + H*", "times": "3", "rev-vdW-DF2": [0.19, 0.45, 9.0, 9.8, 10.3], "r²SCAN+rVV10": [0.3, 0.59, 7.6, 8.6, 9.3], "optB88-vdW": [0.22, 0.48, 8.7, 9.5, 10.0], "RPBE": [0.3, 0.53, 8.2, 9.0, 9.7], "bonds_at_the_saddle": "Si–H 2.13 Å", "log10_prefactor": 13.7}, {"step": "cyclo[CCHCHCHCH]* + H* → (Cp)*", "rev-vdW-DF2": [-0.02, 1.36, -0.8, 1.7, 3.4], "r²SCAN+rVV10": [0.01, 1.5, -2.4, 0.4, 2.4], "optB88-vdW": [-0.13, 1.38, -1.0, 1.5, 3.3], "RPBE": [-0.35, 1.33, -0.5, 2.0, 3.7], "bonds_at_the_saddle": "C–H 1.59 Å", "log10_prefactor": 13.6}, {"step": "(Cp)* + H* → CpH*", "rev-vdW-DF2": [0.66, 1.05, 1.0, 3.0, 4.5], "r²SCAN+rVV10": [0.66, 1.11, 0.4, 2.6, 4.1], "optB88-vdW": [0.71, 1.07, 0.8, 2.9, 4.3], "RPBE": [0.77, 1.0, 1.6, 3.5, 4.9], "bonds_at_the_saddle": "C–H 1.13 Å", "log10_prefactor": 12.3}, {"step": "CpH* → CpH(g)", "rev-vdW-DF2": [1.17, 1.17, 5.9, 7.9, 9.4], "r²SCAN+rVV10": [1.24, 1.24, 5.1, 7.3, 8.8], "optB88-vdW": [1.12, 1.12, 6.3, 8.3, 9.7], "RPBE": [-0.08, 0.0, 13.0, 13.1, 13.1], "log10_prefactor": 18.2}, {"step": "SiCl* → Cl* + Si*", "rev-vdW-DF2": [-0.46, 0.15, 11.3, 11.6, 11.8], "r²SCAN+rVV10": [-0.58, 0.17, 11.1, 11.4, 11.6], "optB88-vdW": [-0.44, 0.18, 11.0, 11.3, 11.5], "RPBE": [-0.55, 0.18, 10.9, 11.3, 11.5], "bonds_at_the_saddle": "Si–Cl 2.59 Å", "log10_prefactor": 12.9}, {"step": "SiCl* + Cl* → SiCl2*", "times": "2", "rev-vdW-DF2": [0.29, 0.39, 8.6, 9.3, 9.8], "r²SCAN+rVV10": [0.3, 0.48, 7.7, 8.5, 9.2], "optB88-vdW": [0.36, 0.42, 8.2, 9.0, 9.5], "RPBE": [0.42, 0.53, 7.1, 8.1, 8.8], "bonds_at_the_saddle": "Si–Cl 2.88 Å", "log10_prefactor": 12.7}, {"step": "SiCl2* + Cl* → SiCl3*", "times": "2", "rev-vdW-DF2": [0.35, 0.43, 7.8, 8.6, 9.2], "r²SCAN+rVV10": [0.3, 0.42, 7.9, 8.7, 9.2], "optB88-vdW": [0.35, 0.42, 7.9, 8.7, 9.2], "RPBE": [0.27, 0.33, 8.8, 9.4, 9.9], "bonds_at_the_saddle": "Si–Cl 2.87 Å", "log10_prefactor": 12.4}, {"step": "SiCl3* + H* → SiHCl3*", "times": "2", "rev-vdW-DF2": [0.38, 0.38, 8.3, 9.0, 9.5], "r²SCAN+rVV10": [0.31, 0.33, 8.8, 9.4, 9.8], "optB88-vdW": [0.41, 0.42, 7.9, 8.6, 9.2], "RPBE": [0.37, 0.38, 8.4, 9.0, 9.5], "bonds_at_the_saddle": "Si–H 1.78 Å", "log10_prefactor": 12.3}, {"step": "SiHCl3* → SiHCl3(g)", "times": "2", "rev-vdW-DF2": [1.71, 1.71, -1.2, 1.9, 4.0], "r²SCAN+rVV10": [1.72, 1.72, -1.2, 1.8, 4.0], "optB88-vdW": [1.68, 1.68, -0.9, 2.1, 4.2], "RPBE": [0.52, 0.52, 11.5, 12.4, 12.9], "log10_prefactor": 16.9}, {"step": "C2* + H* → CHC*", "rev-vdW-DF2": [-0.2, 0.82, 4.8, 6.3, 7.4], "r²SCAN+rVV10": [-0.22, 0.89, 4.1, 5.7, 6.9], "optB88-vdW": [-0.2, 0.8, 5.0, 6.5, 7.5], "RPBE": [-0.35, 0.82, 4.8, 6.3, 7.4], "bonds_at_the_saddle": "C–H 1.87 Å", "log10_prefactor": 13.5}, {"step": "C2* → 2 C*", "times": "1/2", "rev-vdW-DF2": [0.84, 1.67, -3.7, -0.7, 1.4], "r²SCAN+rVV10": [1.08, 1.93, -6.5, -3.0, -0.6], "optB88-vdW": [0.7, 1.54, -2.4, 0.4, 2.3], "RPBE": [1.08, 1.75, -4.7, -1.5, 0.8], "bonds_at_the_saddle": "C–C 2.42 Å", "log10_prefactor": 13.9}, {"step": "C* + H* → CH*", "rev-vdW-DF2": [-0.78, 0.92, 3.6, 5.3, 6.5], "r²SCAN+rVV10": [-0.95, 0.89, 3.9, 5.5, 6.6], "optB88-vdW": [-0.75, 0.98, 3.0, 4.8, 6.0], "RPBE": [-1.01, 0.77, 5.2, 6.6, 7.6], "bonds_at_the_saddle": "C–H 1.79 Å", "log10_prefactor": 13.3}, {"step": "CHC* + CH* → CHCHC*", "rev-vdW-DF2": [-0.7, 0.97, 2.8, 4.6, 5.9], "r²SCAN+rVV10": [-0.64, 1.12, 1.2, 3.3, 4.8], "optB88-vdW": [-0.69, 0.97, 2.8, 4.6, 5.9], "RPBE": [-0.67, 0.95, 3.0, 4.8, 6.1], "bonds_at_the_saddle": "C–C 2.09 Å", "log10_prefactor": 13.2}]}]}, "competing_reactions": {"fastest_steps_of_each_reactant_and_ligand": {"HfCpCl3*": [{"step": "HfCpCl3* → HfCpCl2* + Cl*", "values": "as above"}, {"step": "HfCpCl3* → HfCl3* + (Cp)*", "note": "Its top is the highest of several saddles.", "rev-vdW-DF2": [-0.05, 0.75, 6.0, 7.3, 8.2], "r²SCAN+rVV10": [-0.01, 0.83, 5.1, 6.6, 7.6], "optB88-vdW": [-0.06, 0.71, 6.4, 7.6, 8.5], "RPBE": [-0.31, 0.82, 5.2, 6.6, 7.6], "bonds_at_the_saddle": "Hf–C 3.24 Å", "log10_prefactor": 13.8}, {"step": "HfCpCl3* → Hf(cyclo[CCHCHCHCH])Cl3* + H*", "values": "as above"}, {"step": "HfCpCl3* → HfCpCl3(g)", "rev-vdW-DF2": [2.38, 2.38, -5.5, -1.2, 1.7], "r²SCAN+rVV10": [2.48, 2.48, -6.5, -2.1, 0.9], "optB88-vdW": [2.4, 2.4, -5.7, -1.4, 1.5], "RPBE": [0.47, 0.47, 13.0, 13.1, 13.1], "log10_prefactor": 19.7}], "SiH2Cl2*": [{"step": "SiH2Cl2* → SiH2Cl* + Cl*, with no saddle by assumption", "values": "as above"}, {"step": "SiH2Cl2* → SiHCl2* + H*", "rev-vdW-DF2": [-0.18, 0.2, 11.5, 11.8, 12.0], "r²SCAN+rVV10": [-0.14, 0.21, 11.4, 11.7, 11.9], "optB88-vdW": [-0.2, 0.22, 11.3, 11.6, 11.9], "RPBE": [-0.15, 0.23, 11.2, 11.6, 11.8], "bonds_at_the_saddle": "Si–H 1.95 Å", "log10_prefactor": 13.6}, {"step": "SiH2Cl2* → SiH2Cl* + Cl*", "rev-vdW-DF2": [-0.52, 0.19, 10.7, 11.0, 11.2], "r²SCAN+rVV10": [-0.52, 0.16, 11.0, 11.3, 11.5], "optB88-vdW": [-0.59, 0.23, 10.3, 10.7, 10.9], "RPBE": [-0.63, 0.09, 11.8, 11.9, 12.0], "bonds_at_the_saddle": "Cl–Si 2.64 Å", "log10_prefactor": 12.7}, {"step": "SiH2Cl2* → SiH2Cl2(g)", "rev-vdW-DF2": [1.74, 1.74, -1.2, 1.9, 4.0], "r²SCAN+rVV10": [1.76, 1.76, -1.4, 1.7, 3.9], "optB88-vdW": [1.7, 1.7, -0.8, 2.2, 4.3], "RPBE": [0.65, 0.65, 10.4, 11.5, 12.2], "log10_prefactor": 17.2}], "(Cp)*": [{"step": "(Cp)* → cyclo[CCHCHCHCH]* + H*", "rev-vdW-DF2": [0.02, 1.38, -0.3, 1.9, 3.5], "r²SCAN+rVV10": [-0.01, 1.49, -1.5, 0.9, 2.7], "optB88-vdW": [0.13, 1.5, -1.7, 0.8, 2.6], "RPBE": [0.35, 1.67, -3.5, -0.7, 1.3], "bonds_at_the_saddle": "C–H 1.59 Å", "log10_prefactor": 14.0}]}, "the_precursor_alone": {"about": "One dose and purge of the precursor on the clean face at 400 °C, in rev-vdW-DF2's simulation.", "gases_given_off_less_taken_up_per_nm2": {"HfCpCl3(g)": -3.5, "HfCl4(g)": 2.7, "H2(g)": 2.3, "C2H2(g)": 0.12}, "left_on_each_nm2": {"CHCHCHC*": 1.5, "Hf(cyclo[CCHCHCHCH])*": 0.89, "cyclo[CCHCHCHCH]*": 0.82, "CHCHC*": 0.75, "C2*": 0.28, "Si*": 0.06}, "one_of_its_routes": "HfCpCl3(g) → 3/4 HfCl4(g) + 1/4 Hf(cyclo[CCHCHCHCH])* + 3/4 cyclo[CCHCHCHCH]* + 1/2 H2(g)", "steps": [{"step": "HfCpCl3(g) → HfCpCl3*", "values": "as above"}, {"step": "HfCpCl3* → HfCpCl2* + Cl*", "times": "1/4", "values": "as above"}, {"step": "HfCpCl3* → Hf(cyclo[CCHCHCHCH])Cl3* + H*", "times": "3/4", "values": "as above"}, {"step": "Hf(cyclo[CCHCHCHCH])Cl3* → HfCl3* + cyclo[CCHCHCHCH]*", "times": "3/4", "values": "as above"}, {"step": "HfCpCl2* → HfCpCl* + Cl*", "times": "1/4", "values": "as above"}, {"step": "HfCpCl* → Hf(Cp)* + Cl*", "times": "1/4", "values": "as above"}, {"step": "Hf(Cp)* → Hf(cyclo[CCHCHCHCH])* + H*", "times": "1/4", "rev-vdW-DF2": [0.33, 0.95, 3.8, 5.4, 6.4], "r²SCAN+rVV10": [0.35, 1.0, 3.3, 4.9, 6.1], "optB88-vdW": [0.44, 1.0, 3.3, 4.9, 6.0], "RPBE": [0.77, 1.07, 2.6, 4.3, 5.5], "bonds_at_the_saddle": "C–H 1.63 Å", "log10_prefactor": 13.7}, {"step": "HfCl3* + Cl* → HfCl4*", "times": "3/4", "rev-vdW-DF2": [-0.08, 0.32, 8.3, 8.9, 9.3], "r²SCAN+rVV10": [-0.07, 0.35, 7.9, 8.5, 9.0], "optB88-vdW": [-0.05, 0.33, 8.2, 8.8, 9.2], "RPBE": [0.21, 0.66, 4.7, 5.9, 6.7], "bonds_at_the_saddle": "Hf–Cl 3.12 Å", "log10_prefactor": 11.6}, {"step": "HfCl4* → HfCl4(g)", "times": "3/4", "rev-vdW-DF2": [2.69, 2.69, -10.3, -5.5, -2.2], "r²SCAN+rVV10": [2.87, 2.87, -12.2, -7.1, -3.5], "optB88-vdW": [2.71, 2.71, -10.5, -5.6, -2.3], "RPBE": [1.09, 1.09, 6.8, 8.6, 9.8], "log10_prefactor": 18.2}, {"step": "2 H* → H2*", "times": "1/2", "rev-vdW-DF2": [0.09, 0.67, 6.5, 7.7, 8.6], "r²SCAN+rVV10": [0.1, 0.71, 6.1, 7.4, 8.3], "optB88-vdW": [0.05, 0.66, 6.6, 7.8, 8.6], "RPBE": [-0.03, 0.62, 7.1, 8.2, 9.0], "bonds_at_the_saddle": "H–H 1.29 Å", "log10_prefactor": 13.6}, {"step": "H2* → H2(g)", "times": "1/2", "rev-vdW-DF2": [0.38, 0.38, 11.0, 11.6, 11.9], "r²SCAN+rVV10": [0.44, 0.44, 10.4, 11.1, 11.5], "optB88-vdW": [0.37, 0.37, 11.2, 11.7, 12.1], "RPBE": [0.18, 0.18, 13.0, 13.1, 13.1], "log10_prefactor": 14.9}]}, "by_thermodynamics": {"about": "Each reactant's most favourable overall reaction by itself or with the film, whatever its rate, among the calculated solids and this network's gases, by rev-vdW-DF2's free energy at 300 °C.", "HfCpCl3": {"reaction": "19/2 HfSi(s) + HfCpCl3(g) → 19/4 HfSi2(s) + 5 HfC(s) + 3/4 HfCl4(g) + 5/2 H2(g)", "electronic energy, and free energy at 200, 300 and 400 °C with each gas at 1 bar, in eV": {"rev-vdW-DF2": [-2.55, -4.45, -4.69, -4.94], "r²SCAN+rVV10": [-2.23, -4.13, -4.37, -4.62], "optB88-vdW": [-2.9, -4.8, -5.04, -5.3], "RPBE": [-0.6, -2.5, -2.74, -3.0]}, "agreement": "The functionals agree on the sign at 300 °C, where they differ by up to 2.30 eV, or 55% of its mean size."}, "SiH2Cl2": {"reaction": "2 HfSi(s) + SiH2Cl2(g) → 3/2 HfSi2(s) + 1/2 HfCl4(g) + H2(g)", "electronic energy, and free energy at 200, 300 and 400 °C with each gas at 1 bar, in eV": {"rev-vdW-DF2": [-0.73, -1.0, -1.05, -1.1], "r²SCAN+rVV10": [-0.57, -0.84, -0.89, -0.94], "optB88-vdW": [-0.7, -0.97, -1.02, -1.07], "RPBE": [-0.59, -0.87, -0.92, -0.97]}, "agreement": "The functionals agree on the sign at 300 °C, where they differ by up to 0.16 eV, or 16% of its mean size."}}, "decomposition_in_the_gas": {"method": "Single points in Gaussian bases in our DFT code, on PBE0-D3(BJ) structures, for the single steps that a search with the learned potential OrbMol-v2 found likeliest. Saddles have transition-state theory's rates, and bonds that break without one a ceiling, from rejoining at every collision. The rates are for 10 Pa of the vapour in 100 Pa of N2, and are forward ones alone, so less is lost where the products rejoin. Surfaces, chains and routes of several steps aren't counted, and can be far faster. Against 5 measured rates of silanes' and aluminium alkyls' eliminations at high pressure, the rates were off by a mean factor of 18.1 in ωB97M-V, 19.8 in PBE0-D3(BJ) and 86.0 in r²SCAN-D4. As free-energy barriers, in ωB97M-V, 8 differences between them of over 0.2 eV (0.68 on average) were 29% off, and 100% had the right sign. So ωB97M-V missed our pass mark (tenfold, with differences under 50% off and 85% right in sign). No transition metal's rate was checked, nor the slowing at low pressure. These rates aren't in the simulation.", "HfCpCl3": {"fastest_at_400_°C": "HfCpCl3 → HfCl3 + Cp", "log10 of a ceiling on the calculated channels' forward rate per second at 200, 300 and 400 °C": {"ωB97M-V": [-28.7, -20.4, -14.6], "PBE0-D3(BJ)": [-27.5, -19.4, -13.7], "r²SCAN-D4": [-26.0, -18.2, -12.7], "ωB97M(2)": [-30.4, -21.8, -15.7], "CCSD(T)": [-29.0, -20.6, -14.7]}}, "SiH2Cl2": {"fastest_at_400_°C": "SiH2Cl2 → SiHCl + HCl", "log10 of the calculated channels' forward rate per second at 200, 300 and 400 °C": {"ωB97M-V": [-18.9, -13.3, -9.4], "PBE0-D3(BJ)": [-17.4, -12.1, -8.4], "r²SCAN-D4": [-18.2, -12.7, -8.9], "ωB97M(2)": [-19.7, -14.0, -10.0], "CCSD(T)": [-19.3, -13.6, -9.7]}}}}, "simulated_growth": {"about": "Simulated every 25 °C. Growth is the metal's atoms a nm² in the last cycle, and counts from 0.15. It's unlimited, as in chemical vapour deposition, if it's over 30 or if a dose of the precursor by itself still deposits over a quarter as much after 200 to 1,900 s of it, on the shared steps, which lack any traps or routes that this cycle's add. That deposit may then still be changing, by tenfold or more. What one reactant deposits otherwise is named at about that share, and etching is a net loss of the metal. Such rates assume an endless supply of gas. Self-limited growth needn't be saturated, since the cycle may clear the residues that stop a reactant by itself. A window is where growth is self-limited, the metal's share of the deposit is within 9 at.% of the film's, the precursor doesn't go on depositing with its residues, and no foreign solid is named. One is named only if it's favoured at the end of every dose (in unlimited growth, of the precursor's), among the elements and the incomplete set of compounds, nearly all binary, that were calculated. The face also has to hold over one atom a nm² of each of its foreign elements, even if only in whole ligands, so a solid may be favoured within a window too. Of several, the one that gains most for each of its atoms is named, though another may be more stable. Where the cycles swing, and no solid passes that test in all of them, one that passes it in over half of them is named. All four functionals put every checked deposition from a halide, a carbonyl or RuO4 too far uphill, by about half of its enthalpy's mean size, so a lack of growth, or etching, may be false even where they agree.", "doubt": "The precursor's carbon has no sink in the model's main runs, so any that stays shuts the face, and limits the growth by assumption. A lack of deposition by the precursor alone, or a window's upper end, is therefore no sign that it's stable. In the other limit, if its carbon can also become graphite with no barrier, which may be too easy, the precursor alone first goes on depositing at 575 °C in rev-vdW-DF2. Only bare C atoms and chains become graphite, so any other fragments can jam the face, and delay that by over 100 K.", "rev-vdW-DF2": {"outcomes": {"50 °C": "no growth of HfSi", "75 to 650 °C": "no growth of HfSi, with solid SiC favoured"}, "°C": [100, 150, 200, 250, 300, 350, 400], "Hf in a cycle": [0, 0, 0, 0, 0, 0, 0], "Si in a cycle": [0, 0, 0, 0, 0, 0, 0], "Hf from the precursor alone, with no sink for its carbon": [0, 0, 0, 0, 0, 0, 0], "Hf from the precursor alone, if its residues can form solids, and its carbon graphite, with no barrier": [0, 0, 0, 0, 0, 0, 0], "C left in broken ligands by its first dose": [4.7, 5.9, 7.2, 7.6, 9.2, 14, 18], "at_400_°C_where_the_cycles_give_no_growth": {"left_on_each_nm2": {"Si*": 16, "C2*": 6.9, "CHCHC*": 0.092}}}, "r²SCAN+rVV10": {"outcomes": {"50 to 75 °C": "no growth of HfSi", "100 to 650 °C": "no growth of HfSi, with solid SiC favoured"}, "°C": [100, 150, 200, 250, 300, 350, 400], "Hf in a cycle": [0, 0, 0, 0, 0, 0, 0], "Si in a cycle": [0, 0, 0, 0, 0, 0, 0], "Hf from the precursor alone, with no sink for its carbon": [0, 0, 0, 0, 0, 0, 0], "Hf from the precursor alone, if its residues can form solids, and its carbon graphite, with no barrier": [0, 0, 0, 0, 0, 0, 0], "C left in broken ligands by its first dose": [4.6, 4.8, 6.2, 7.2, 7.4, 8.2, 12], "at_400_°C_where_the_cycles_give_no_growth": {"left_on_each_nm2": {"Si*": 16, "C2*": 5.3, "CHCHC*": 1.0, "CHCHCHC*": 0.39}}}, "optB88-vdW": {"outcomes": {"50 to 75 °C": "no growth of HfSi", "100 to 150 °C": "no growth of HfSi, with solid SiC favoured", "175 to 250 °C": "no growth of HfSi, with solid C favoured", "275 to 625 °C": "no growth of HfSi, with solid SiC favoured", "650 °C": "self-limited growth, off the film's composition, with solid SiC favoured"}, "°C": [100, 150, 200, 250, 300, 350, 400], "Hf in a cycle": [0, 0, 0, 0, 0, 0, 0], "Si in a cycle": [0, 0, 0, 0, 0, 0, 0], "Hf from the precursor alone, with no sink for its carbon": [0, 0, 0, 0, 0, 0, 0], "Hf from the precursor alone, if its residues can form solids, and its carbon graphite, with no barrier": [0, 0, 0, 0, 0, 0, 0], "where_the_layer_swings_from_cycle_to_cycle_so_that_the_last_ones'_mean_is_given": "650 °C", "C left in broken ligands by its first dose": [4.6, 5.3, 7.1, 7.3, 7.7, 9.8, 16], "at_400_°C_where_the_cycles_give_no_growth": {"left_on_each_nm2": {"Si*": 17, "C2*": 6.5, "Hf(cyclo[CCHCHCHCH])*": 0.1}, "most_limiting_step": "The face is still slowly filling with C, of which the doses remove less than they bring."}}, "RPBE": {"outcomes": {"50 to 400 °C": "no growth of HfSi", "425 to 650 °C": "no growth of HfSi, with solid SiC favoured"}, "°C": [100, 150, 200, 250, 300, 350, 400], "Hf in a cycle": [0, 0, 0, 0, 0, 0, 0], "Si in a cycle": [0, 0, 0, 0, 0, 0, 0], "Hf from the precursor alone, with no sink for its carbon": [0, 0, 0, 0, 0, 0, 0], "Hf from the precursor alone, if its residues can form solids, and its carbon graphite, with no barrier": [0, 0, 0, 0, 0, 0, 0], "C left in broken ligands by its first dose": [0, 0, 0, 0, 0.0069, 0.025, 0.041], "at_400_°C_where_the_cycles_give_no_growth": {"left_on_each_nm2": {"Si*": 15, "Cl*": 0.8, "C2*": 0.13}}}, "rev-vdW-DF2, if every adsorbate crowds every other": {"50 to 100 °C": "no growth of HfSi", "125 to 175 °C": "no growth of HfSi, with solid SiC favoured", "200 to 250 °C": "no growth of HfSi, with solid C favoured", "275 °C": "no growth of HfSi, with solid SiC favoured", "300 to 350 °C": "no growth of HfSi, with solid C favoured", "375 to 650 °C": "no growth of HfSi"}, "rev-vdW-DF2, if a metal atom can join or leave the film with one halogen, as at a kink": {"50 °C": "no growth of HfSi", "75 to 650 °C": "no growth of HfSi, with solid SiC favoured"}}, "one_simulated_cycle": {"about": "Cycle 100 of rev-vdW-DF2's simulation at 400 °C, on each nm². Only the largest amounts are given.", "doses": [{"dose": "HfCpCl3", "gases_given_off_less_taken_up": {"HfCpCl3(g)": -0.0066}, "left_after_its_purge": {"Si*": 16, "C2*": 6.9, "CHCHC*": 0.099}, "change_in_solids": {}}, {"dose": "SiH2Cl2", "gases_given_off_less_taken_up": {"C2H2(g)": 0.0081, "SiH2Cl2(g)": -0.0078, "H2(g)": 0.0068}, "left_after_its_purge": {"Si*": 16, "C2*": 6.9, "CHCHC*": 0.092}, "change_in_solids": {}}]}, "simulated_window_up_to_400_°C": {"rev-vdW-DF2": "none", "r²SCAN+rVV10": "none", "optB88-vdW": "none", "RPBE": "none", "agreement": "No functional has one.", "rev-vdW-DF2, if every adsorbate crowds every other": "none", "rev-vdW-DF2, if the steps whose tops weren't found have no barrier": "none", "rev-vdW-DF2, if a metal atom can join or leave the film with one halogen, as at a kink": "none"}}